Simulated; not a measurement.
{"formula": "Y2BiPuO8", "space_group": "Cmmm", "property": "effective masses", "method": {"name": "r²SCAN without spin–orbit coupling or phonons, as the bare bands' conductivity masses, averaged over each edge's carriers at 300 K", "program": "The DFT code and BoltzTraP2 26.3.1", "known_error": "We have no test on magnets or on bands as narrow as its electrons', whose masses depend strongly on the functional, and whose real carriers often hop as small polarons."}, "notes": ["A carrier's mass is the harmonic mean over directions.", "The distance to the next band is the least at one k-point, among the states within 0.1 eV of the edge.", "The masses are averaged over magnetic domains.", "The moments are held in their order, which a real crystal may have lost at 300 K. Another order, even of nearly the same energy, can halve or double a heavy mass.", "Values are capped at 50 mₑ. A heavier mass is only rough, and the interpolation's noise can make it far too light.", "In reality an actinide's 5f bands are much changed by spin–orbit coupling and by correlation, which are left out, so the figures for any edge that is made of them are only a rough guide.", "The remaining notes are on the crystal's structure and ground state.", "A partly filled 5f shell has several states in r²SCAN, and a calculation can end in one that is up to 0.1 eV per atom above the lowest, with another gap and another ranking of the magnetic orders.", "r²SCAN puts the filled 5f levels of plutonium too high and the empty ones too low, so the real gap may be much wider than r²SCAN's, as it was by 1.5 to 2 eV in our tests of three dioxides.", "The ground state's two gaps alone don't show whether spin–orbit coupling has inverted the bands.", "With spin–orbit coupling a gap in r²SCAN is usually too narrow, unless the bands are inverted, so it needn't be nearer the real one than the gap without.", "r²SCAN can choose the wrong magnetic order, or give one to a crystal that really has none."], "caution": "Some of these results are doubtful; see the notes after them.", "structure": {"cell": {"a": 7.112, "b": 7.241, "c": 7.015}, "sites": [["Y", "4k", 0, 0, 0.244], ["Bi", "2b", 0.5, 0, 0], ["Pu", "2c", 0.5, 0, 0.5], ["O", "4g", 0.1871, 0, 0], ["O", "4h", 0.2193, 0, 0.5], ["O", "8n", 0, 0.3142, 0.2831]], "relaxed_in": "r²SCAN", "starting_structure": "a calculated one from the Alexandria database"}, "values": {"electron_mass_mₑ": 11, "electron_masses_by_direction_mₑ": {"along c": 5.5, "along a": 12, "along b": "over 50"}, "electron_density_of_states_mass_mₑ": 12, "effective_density_of_conduction_states_at_300_K_per_cm3": 1e+21, "distance_to_the_next_conduction_band_of_its_spin_eV": 0.02, "hole_mass_mₑ": 0.74, "hole_masses_by_direction_mₑ": {"along a": 0.3, "along c": 1.4, "along b": "over 50"}, "hole_density_of_states_mass_mₑ": 3.4, "effective_density_of_valence_states_at_300_K_per_cm3": 1.6e+20, "distance_to_the_next_valence_band_of_its_spin_eV": 0.79}, "ground_state": {"method": "r²SCAN", "program": "dft", "energy_above_hull_meV_per_atom": 120, "magnetic_order": "antiferromagnetic"}, "notes_on_the_results": {"notes": ["Electrons: 5.46 mₑ along c, 11.9 along a and 89 along b, with a harmonic mean of 10.8. Their density-of-states mass, with all bands and valleys, is 11.7 mₑ. At the edge's own wavevector, the next band of its spin lies 0.13 eV higher. Among the states within 0.1 eV of the edge, that vertical distance falls to about 0.02 eV.", "Holes: 0.30 mₑ along a, 1.39 along c and 73 along b, with a harmonic mean of 0.74. Their density-of-states mass, with all bands and valleys, is 3.39 mₑ. At the edge's own wavevector, the next band of its spin lies 1.21 eV lower. Among the states within 0.1 eV of the edge, that vertical distance falls to about 0.79 eV.", "The gap of these bands, 0.56 eV, is well under HSE06's, 0.99, so their edges may be other states than the real ones, or have other shapes.", "The magnetic cell is twice as large as the crystal's primitive cell. That folds the bands, so the next band can be the same one, brought from another wavevector.", "The remaining notes are on the crystal's structure and ground state.", "The ground state's moments on plutonium are the spins alone, without the orbital moments that spin–orbit coupling brings. The real moments on plutonium, and their order, may be quite different, or they may vanish."]}, "run_times": {"this_property": ["r²SCAN single point with band energies, 6 runs (24 atoms, 128 k-points, spin-polarised): from 51 s (bands at 48 k-points) to 3.8 min (bands at 320 k-points) on 16 vCPUs (Intel Xeon), summing to 15 min.", "BoltzTraP2, band interpolation and Boltzmann transport (24 atoms, 14 bands, 831 irreducible k-points): 33 s on 4 vCPUs (AMD EPYC).", "Together these used 4.1 vCPU-hours."]}}